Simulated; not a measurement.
{"title": "A matched pair for the selective deposition of HfO₂: Hf(MeCp)₂Me(OMe), with no inhibitor, on Cu(111) and on aminated cristobalite", "precursor": "Hf(MeCp)₂Me(OMe) [methoxo(methyl)bis(methylcyclopentadienyl)hafnium]", "series": ["Selective deposition: each precursor, with no inhibitor, on two surfaces. The first is bare Cu(111), and the second is α-cristobalite SiO₂(101) with 4.9 NH₂ per nm²", "Selective deposition: Hf(MeCp)₂Me(OMe) [methoxo(methyl)bis(methylcyclopentadienyl)hafnium], with no inhibitor, on two surfaces. The first is bare Cu(111), and the second is each member in turn"], "method": "Plane-wave PAW DFT, on periodic slabs. Learned potentials quenched any glass and proposed the poses and paths, and r²SCAN+rVV10 refined the lowest, so it gives the structures, bond lengths and charges. The other functionals' energies are single points on those structures, with hybrids only where the slab has a gap. A lower pose or path may exist, and only a few sorts of first reaction were searched.", "known_errors": "Such calculations failed our test of whether they predict a measured selectivity. A kinetic rule, which we fixed beforehand, turned their energies into a call of growth on one surface, on the other, or with no selectivity. It was right for 22 of 50 published cases (44%), where always saying “no selectivity” is right for 25. Of the 25 selective cases it got 6 and had 3 backwards, and it called 9 of the other 25 selective. Where all the functionals agreed it was right for 19 of 38. On 24 further cases it got 11, as does that same guess. This tests the slabs, the energies and that rule together, and says nothing of any one energy's accuracy. The simpler comparisons of rates that are given here weren't tested themselves, and neither they nor the methods' agreement should be read as a forecast of whether or where a film grows. Each surface is one small, ideal patch, which is taken to stay as it is. A rate is that of the most reactive site that was found, however scarce, so a face with few such sites can seem as reactive as one with many. Steps, grain boundaries, dirt, later reactions, the precursor's decomposition in the gas and the growth of nuclei are left out, so a ratio of first steps' rates isn't a film's selectivity. This method's transition states missed our check against measurements: r²SCAN+rVV10 put 18 of 19, mostly of small molecules on silicon and metals, lower against the gas than experiments do, and was off by 0.38 eV on average (76% of their mean size, or 3.7 decades in a rate at 250 °C), and rev-vdW-DF2 by 0.30 eV (59%). A second check judged r²SCAN+rVV10's mean errors by pass marks that we fixed beforehand. Its measurements are mostly of small molecules, and its desorptions mostly of weakly bound ones, near 200 K. The 55 free-energy barriers to desorption from metals were 22% off, mostly too high, which passes, but is no better than guessing one value for all (rev-vdW-DF2 was 30% off, mostly too low, and misses). Without Au and Ag r²SCAN+rVV10's error is 32%, which would miss. The 31 on bare oxides and graphite were 18% off, which passes (rev-vdW-DF2 was 29% off, and misses). The 20 prefactors of desorption were 1.5 decades off, mostly too high, which only just passes, but is no better than guessing one value for all. The 16 free-energy barriers to a first reaction on metals were 26% off, mostly too low, which misses (rev-vdW-DF2 was 26% off, mostly too low, and misses). The 14 free-energy barriers to a layer's decomposition on metals were 51% off, mostly too high, which misses, and is no better than guessing one value for all (rev-vdW-DF2 was 50% off, and misses). The worst was four times too high, in a perfect layer that left its fragments no free site, and 3 more layers gave no value. The 10 chances that a precursor reacts at a collision were 4.2 decades off, too high in 8, which misses, and is no better than guessing one value for all (rev-vdW-DF2 was 4.0 decades off, too high in 8, and misses). About half of those references are our estimates from the dose that saturates a face, whereas the calculation is for its best site. The 12 chances that H₂ or CH₄ reacts at a collision with a metal were 1.6 decades off, too high in 12, which passes (rev-vdW-DF2 was 1.0 decades off, too high in 10, and passes). The 43 full layers' densities were 27% off, which misses. On metals the outcome was right for 42 of 43 molecules that react on heating, and 18 of 27 that leave whole, which misses. Another 5 of its slowest cases hadn't ended. No rate was checked for a precursor of Mo, Ru or Hf, on a native oxide, or for any precursor on a layer. The aminated cristobalite slab isn't in its lowest form. The values here count from the slab as it was prepared, unless they say otherwise. We didn't test whether a state has taken a lower form.", "definitions": "Energies are electronic ones, in eV, with no zero-point term. A binding energy, a top and a reaction energy count from the surface and the molecule apart, and are negative where they lie lower. A reaction's top is its highest saddle, or what stands in for one, and its products may lie higher still. Its barrier is that top above the whole molecule's bound state, as it's given. No barrier was searched between that state and the gas or a path's start, so the desorption barrier is taken as the binding's size. A reaction's values are those of the site where its path was followed, and its product may lie lower at another. A table of the fastest reaction's rates takes each method's own fastest at each temperature. A star marks what is bound to the surface, and ·H a molecule or ligand that has taken up a hydrogen.", "rates": {"about": "Rates are by transition-state theory, from each named method's energies on r²SCAN+rVV10's structures, with a value for each temperature. The spread is the range of the methods' logarithms. rev-vdW-DF2 and optB88-vdW are close kin, so their agreement shows little. Gases are ideal, with their translation, rigid rotation, symmetry number and spin. Calculated vibrations are r²SCAN+rVV10's harmonic ones, of the whole molecule and of the surface's light atoms that it engages. A small imaginary one counts as real, and any under 50 cm⁻¹ is raised to that. Estimated vibrations come from a rule of ours, which turns a gas's rigid motions into soft vibrations and is fitted to calculated ones, so their prefactors are only typical ones. On 919 calculated states, most of them outside that fit, it misses the free energy's thermal part by 12% on average (about 13-fold in a rate at 280 °C), and by far more with bulky ligands, so it's shifted to match a like calculated state where there is one. Every site is taken to cover 0.2 nm², to match the calculated one, to ignore its neighbours and to trap each molecule that strikes it while it's empty. Desorption follows from that by detailed balance. “At once” marks a constant over kT/h, about 10¹³ s⁻¹, where this theory fails and no spread is given. A reaction's rate is how fast an unreacted site is converted for good, if that were its only reaction. A product can fall back until its by-product leaves, or until a further step uses it up, which is assumed to take a second. Only the time that a site spends unreacted is counted, so a rate can exceed that step's. An H atom that splits off an arriving molecule on a metal is assumed not to return. The rate includes the wait for a molecule, so it can't exceed the collisions, and methods that all reach that limit may still differ on the barrier. Tunnelling, other conformers and a weakly bound molecule's free gliding are left out, so the spread isn't the whole error. These are single steps on an ideal face, and not rates of growth.", "celsius": [150, 250, 350], "pressures_Pa": {"precursor": 10}}, "surfaces": {"Cu(111)": {"is": "bare Cu(111)", "work_function_eV": {"r²SCAN+rVV10": 4.94}}, "aminated cristobalite": {"is": "α-cristobalite SiO₂(101) with 4.9 NH₂ per nm²", "note": "Its top sheet keeps the crystal's tilts. In r²SCAN+rVV10 another pattern of tilts is lower, by 9 meV for each NH₂.", "slab's_band_edges_from_the_vacuum_eV": {"r²SCAN+rVV10": {"highest_filled": -5.94, "lowest_empty": -0.5}, "HSE06-D3(BJ)": {"highest_filled": -6.7, "lowest_empty": -0.61}}}}, "precursor_on_the_clean_surfaces": {"Cu(111)": {"cell": "1.48 nm², 108 atoms before the gas, 3×3 k-points and 540 eV", "whole_molecule": {"held_by": "no bond or hydrogen bond, going by distances", "shortest_distances_Å": {"its H to the face's Cu": 1.98}, "bader_charge_of_the_bound_molecule_e": 0.03, "binding_energy_eV": {"r²SCAN+rVV10": -1.19, "rev-vdW-DF2": -0.87, "optB88-vdW": -1.08, "spread": "0.32 eV (27%)"}, "vibrations": "calculated", "desorption": {"log10_prefactor_per_second_at_250_C": 18.1, "log10_rate_constant_per_second": {"r²SCAN+rVV10": [4.6, 7.2, 9.0], "rev-vdW-DF2": [8.3, 10.2, 11.5], "optB88-vdW": [5.9, 8.3, 9.8], "spread": [3.7, 3.0, 2.5]}}}, "fastest_reaction_by_r²SCAN+rVV10_at_250_C": {"equation": "Hf(MeCp)₂Me(OMe) → C₁₄H₁₉HfO* + H*, by C–H scission", "doubts": ["Some of these results are doubtful; see the notes after them."], "sort": "scission of one of its C–H bonds", "lengths_at_its_top_Å": {"C–H, parting": 1.7}, "bader_charge_of_the_gas's_atoms_at_its_end_e": -0.62, "barrier_eV": {"r²SCAN+rVV10": 1.13, "rev-vdW-DF2": 1.34, "optB88-vdW": 1.42, "spread": "0.29 eV (26%)"}, "reaction_energy_eV": {"r²SCAN+rVV10": -1.23, "rev-vdW-DF2": -0.53, "optB88-vdW": -0.6, "spread": "0.70 eV (57%)"}, "vibrations": "calculated", "log10_prefactor_per_second_at_250_C": 10.9, "notes_on_the_results": {"doubts": ["By r²SCAN+rVV10 at 250 °C its H could return within a second, so its rate holds only if that H is carried off.", "Its reaction energy is that of a lower form of the product, to which no way was calculated."]}}, "log10_rate_of_the_fastest_reaction_per_site_per_second": {"r²SCAN+rVV10": [-1.3, -1.9, -2.1], "rev-vdW-DF2": [-7.6, -6.8, -6.2], "optB88-vdW": [-6.1, -5.6, -5.2], "spread": [6.3, 4.9, 4.1]}, "other_reactions": [{"equation": "Hf(MeCp)₂Me(OMe) → Hf(MeCp)₂(OMe)* + Me*", "doubts": ["Some of these results are doubtful; see the notes after them."], "r²SCAN+rVV10": {"reaction_energy_eV": -1.2}, "notes_on_the_results": {"doubts": ["Its top is a constrained structure, and no saddle.", "At 250 °C its product mostly falls back."]}}]}, "aminated cristobalite": {"cell": "1.63 nm², 120 atoms before the gas, 1×1 k-points and 540 eV", "whole_molecule": {"held_by": "no bond or hydrogen bond, going by distances", "shortest_distances_Å": {"its Hf to the face's H": 3.14}, "bader_charge_of_the_bound_molecule_e": 0.0, "binding_energy_eV": {"r²SCAN+rVV10": -0.96, "rev-vdW-DF2": -0.82, "optB88-vdW": -1.15, "HSE06-D3(BJ)": -1.04, "ωB97M-V": -1.05, "spread": "0.33 eV (34%)"}, "vibrations": "calculated", "desorption": {"log10_prefactor_per_second_at_250_C": 18.6, "log10_rate_constant_per_second": {"r²SCAN+rVV10": [8.5, 10.4, 11.7], "rev-vdW-DF2": [10.2, 11.8, 12.9], "optB88-vdW": [6.2, 8.6, 10.2], "HSE06-D3(BJ)": [7.5, 9.7, 11.1], "ωB97M-V": [7.4, 9.5, 11.0], "spread": [4.0, 3.2, 2.7]}}}, "fastest_reaction_by_r²SCAN+rVV10_at_250_C": {"equation": "N–H* + Hf(MeCp)₂Me(OMe) → N–Hf(MeCp)₂Me* + MeOH", "sort": "exchange of its OMe with the face's N–H", "lengths_at_its_top_Å": {"N–H, parting": 1.46, "H–O, forming": 1.09, "Hf–N, forming": 2.36}, "barrier_eV": {"r²SCAN+rVV10": 1.22, "rev-vdW-DF2": 1.23, "optB88-vdW": 1.26, "HSE06-D3(BJ)": 1.25, "ωB97M-V": 1.25, "spread": "0.04 eV (3%)"}, "reaction_energy_with_the_by_product_in_the_gas_eV": {"r²SCAN+rVV10": 0.22, "rev-vdW-DF2": 0.32, "optB88-vdW": 0.08, "HSE06-D3(BJ)": 0.03, "ωB97M-V": 0.1, "spread": "0.29 eV (132%)"}, "desorption_barrier_of_the_by_product_eV": "The products lie under 0.1 eV higher apart than where the path ended, which may be a strained state.", "vibrations": "calculated", "log10_prefactor_per_second_at_250_C": 10.0}, "log10_rate_of_the_fastest_reaction_per_site_per_second": {"r²SCAN+rVV10": [-8.3, -7.5, -7.1], "rev-vdW-DF2": [-10.3, -9.1, -8.4], "optB88-vdW": [-6.4, -6.1, -5.8], "HSE06-D3(BJ)": [-7.6, -7.1, -6.7], "ωB97M-V": [-7.4, -6.9, -6.6], "spread": [3.9, 3.0, 2.6]}, "other_reactions": [{"equation": "N–H* + Hf(MeCp)₂Me(OMe) → N–Hf(MeCp)₂(OMe)* + CH₄", "r²SCAN+rVV10": {"reaction_energy_with_the_by_product_in_the_gas_eV": -1.59}}]}}, "comparison": {"about": "These are calculated steps on ideal slabs, and no forecast of whether or where a film grows, even where the methods agree. A rule that we built on such steps called 22 of 50 published cases of selective deposition rightly (44%), where always saying “no selectivity” gets 25. What follows comes from the same states as the rates above. The precursor's uptake is how often an empty site gains it for at least a second. Where the bound molecule stays that long, every collision is assumed to count, less any that a calculated saddle before that state turns back. Otherwise it's the collisions times the chance of its likeliest reaction that leaves its central atom there. It has a range where a product can fall back or carry that atom off, or where the whole molecule, if it ignored its neighbours, would fill most sites but leaves within a second, as the further step that uses that state up takes a second or no time. Where r²SCAN+rVV10 has a by-product leave within that second, its calculated exit is the further step, and gives no range.", "log10_of_the_precursor's_uptake_on_Cu(111)_over_that_on_aminated cristobalite": {"r²SCAN+rVV10": ["7.1 to 12.3", "5.7 to 10.7", "5.0 to 9.2"], "rev-vdW-DF2": ["2.7 to 11.0", "2.3 to 9.0", "2.1 to 7.8"], "optB88-vdW": ["0.3 to 8.5", "0.4 to 7.1", "0.6 to 6.2"], "spread": [6.8, 5.3, 4.4]}, "at_250_C": "By r²SCAN+rVV10, on Cu(111) the precursor is taken up by reacting (Hf(MeCp)₂Me(OMe) → C₁₄H₁₉HfO* + H*, by C–H scission), at about 10^-2 s⁻¹, or at very roughly 10^3 s⁻¹ if the product of another path (Hf(MeCp)₂Me(OMe) → Hf(MeCp)₂(OMe)* + Me*), which can fall back, is used up at once. On Cu(111) that holds only if the H that it loses doesn't return. On aminated cristobalite the precursor is taken up by reacting (N–H* + Hf(MeCp)₂Me(OMe) → N–Hf(MeCp)₂Me* + MeOH), at about 10^-8 s⁻¹. Its calculated uptake is at least tenfold faster on Cu(111) by r²SCAN+rVV10 and rev-vdW-DF2, but left undecided between the two by optB88-vdW."}, "run_times": {"about": "Measured hours of all the calculations that this pair draws on, most of which other records share. A card is a GPU.", "programs": ["dft", "dft", "PET-MAD-S 1.6.0", "dft-python", "simple-dftd3 1.7"], "r²SCAN+rVV10": {"core_hours": 1830.44}, "rev-vdW-DF2": {"core_hours": 74.49}, "optB88-vdW": {"core_hours": 62.79}, "HSE06-D3(BJ)": {"core_hours": 11.29}, "ωB97M-V": {"core_hours": 71.03, "card_hours": 0.01}, "searches, and other runs": {"core_hours": 258.22, "card_hours": 0.08}}}